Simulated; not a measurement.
{"formula": "Sr2PtO4", "space_group": "Cmce", "property": "electric field gradients and quadrupole couplings", "method": {"name": "r²SCAN", "program": "dft", "known_error": "In our tests on 74 crystals, 83 quadrupole couplings of various elements lay typically 10% from the measured ones, and within 25% four times in five, though small ones can be far off."}, "notes": ["The gradients are for atoms at rest. Vzz is the tensor's principal value of largest size. A coupling is the size of eQVzz/h, for the isotope's tabulated quadrupole moment Q (Stone, IAEA, INDC(NDS)-0833, 2021). A site's number counts its element's sites in the structure's order.", "Spin–orbit coupling is left out, which can move the gradients at and beside Pt. In our tests it moved some heavy elements' by next to nothing, and Bi's in Bi₂Se₃ by over half."], "caution": "The crystal's structure or ground state is in some doubt; see the notes after the results.", "structure": {"cell": {"a": 5.467, "b": 12.668, "c": 5.694}, "sites": [["Sr", "8f", 0, 0.1488, 0.4884], ["Pt", "4a", 0, 0, 0], ["O", "8e", 0.25, 0.4664, 0.25], ["O", "8f", 0, 0.1606, 0.0491]], "relaxed_in": "r²SCAN", "starting_structure": "a calculated one from the Open Quantum Materials Database"}, "values": {"sites": {"Sr": {"Vzz_1e21_V_per_m2": -7.56, "asymmetry": 0.67, "isotope": "87Sr", "quadrupole_coupling_size_MHz": 55.8, "highest_NQR_line_MHz": 8.95}, "Pt": {"Vzz_1e21_V_per_m2": null}, "O1": {"Vzz_1e21_V_per_m2": 17.0, "asymmetry": 0.43, "Vzz_axis": "at 12° to its shortest bond (to Pt)", "isotope": "17O", "quadrupole_coupling_size_MHz": 10.5, "highest_NQR_line_MHz": 3.05}, "O2": {"Vzz_1e21_V_per_m2": 12.2, "asymmetry": 0.1, "Vzz_axis": "towards a neighbouring Pt", "isotope": "17O", "quadrupole_coupling_size_MHz": 7.52, "highest_NQR_line_MHz": 2.25}}}, "ground_state": {"method": "r²SCAN", "program": "dft", "energy_above_hull_meV_per_atom": 27, "magnetic_order": "none"}, "notes_on_the_results": {"notes": ["In 10²¹ V/m², Vzz comes out as −9.15 (asymmetry 0.02) at Pt. That isn't given as a value, since it's what is left of large parts that cancel, on which our codes have disagreed.", "By Löwdin's projections, O1's p orbital along the axis of Vzz holds 1.39 electrons, and the two across it 1.77 each on average; O2's p orbital along the axis of Vzz holds 1.46 electrons, and the two across it 1.75 each on average. These counts move charge from anions to cations, so they compare only between sites with like neighbours, and to about 0.03 electron. In our tests such counts followed large changes of a gradient, but not always those of about 10%.", "The remaining notes are on the crystal's structure and ground state.", "In r²SCAN, a gap as narrow as this crystal's is often half the real one, or less."]}, "run_times": {"this_property": ["r²SCAN single point with electric field gradients (14 atoms, 200 k-points): 10 s on 4 vCPUs (AMD EPYC).", "r²SCAN single point (14 atoms, 200 k-points): 19 s on 4 vCPUs (AMD EPYC).", "Together these used 1.9 vCPU-minutes."]}}